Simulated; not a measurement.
{"title": "On bare monoclinic HfO₂(-111), one Hf atom takes 1 SCH₃", "sort": "removal by an acid", "process": "A model of a step in thermal atomic layer etching. Materials and reagents are varied systematically, so this pair needn't be a known or workable etch.", "surface": "bare monoclinic HfO₂(-111). The reacting atom is one of the top Hf atoms, chosen for its low coordination. It starts with 6 O as neighbours.", "notation": "Each energy is that of its equation's right side less the left, so it's negative where energy is released. What isn't in square brackets is a gas.", "series": [{"series": "On oxides, a metal atom takes 1 SCH₃", "what_changes": "the surface", "here": "bare monoclinic HfO₂(-111)"}, {"series": "On bare monoclinic HfO₂(-111), one Hf atom takes 1 of an anionic ligand", "what_changes": "the ligand", "here": "SCH₃"}, {"series": "On bare monoclinic HfO₂(-111), one Hf atom takes one SCH₃ after another", "what_changes": "their number", "here": 1}], "method": {"slab": "The slab was cut from the bulk crystal, with 3 trilayers, of which the lowest is held. Its back is bare and relaxed. For this record DFT relaxed all but the 36 held atoms of the slab's 108 (Hf₃₆O₇₂), in a periodic cell of 11.87 by 12.09 Å at 114° (1.31 nm²) that is 27.5 Å high.", "dft": "Plane-wave PAW DFT in our DFT code, with a cutoff of 570 eV (around which the plane waves fade out), the Γ point alone, Gaussian smearing of 0.02 eV and a dipole correction. Each gas is one molecule in a box, at the same cutoff. Structures were converged on r²SCAN+rVV10's own forces, to 0.03 eV/Å unless a doubt says otherwise, by our optimiser, in which a learned potential only chooses the next point. Each energy is then a single point with a search for lower electronic states, magnetic ones included. The values in HSE06-D3(BJ), rev-vdW-DF2, RPBE and ωB97M-V are such single points on r²SCAN+rVV10's structures, and not those methods' own minima or saddles. RPBE has no dispersion term, so can put a state that dispersion binds, as it does a large adsorbed molecule, far too high.", "search": "Each changed surface was searched with the potential PET-MAD-S 1.6, learned from r²SCAN without spin, with D3(BJ) added, in 432 relaxations from random starts, short hot dynamics, ligands placed anew, hops of anions and hops of protons. Only forms in which every ligand is whole and bonded to the reacting atom, and no other metal atom has moved by over 1.6 Å, were counted. Those counts include a deeper search, from new starts and with more moves of anions, for the surface with 1 SCH₃ on its Hf atom and 1 H on its O atoms. Molecules' shapes and spins were searched with the learned potential OrbMol-v2. DFT relaxed the lowest one or few of each, and its own lowest is given. A lower form may exist."}, "known_errors": ["This sort missed our check against whether acetylacetone etches oxide powders continuously, a little or not at all, which tests only an order. Over 9 cases, the energy of an atom's whole removal from one flat face in r²SCAN+rVV10 put 7 of 20 like pairs (35%) in the measured order, where the mark was 75% and chance gives 50%. So these energies alone don't tell which oxides an acid etches. No other acid was tested. Split afterwards, 4 of 6 pairs of one valence were right, but only 3 of the other 14. The likely reason is that these energies lack the entropy of the gas that is used up, and so favour a metal that takes more ligands.", "A search with twice the effort and another seed led DFT to a form of one of the changed surfaces over 0.1 eV lower in 11 of 46 repeated cases (by up to 1.33 eV). Those repeats were made without any deeper search. On halides, slabs with 1.5 to 2.1 times the atoms changed 12 cases' energies by 0.076 eV on average (2.1% of their mean size), and by at most 0.22. VASP, on the same structures and where it found the same total moments, changed 26 cases' energies by 0.035 eV on average (1.3% of their mean size), and by at most 0.18. A finer k-mesh changed 24 cases' energies by 0.007 eV on average (0.2% of their mean size), and by at most 0.08.", "With two or more ligands on the atom, one search alone can miss a far lower form. ", "Molecules and crystals passed our check of the changes between like cases, against measured or tabulated enthalpies, which include the vibrations that these energies lack. r²SCAN+rVV10's mean errors, with their shares of the enthalpies' mean size, were 0.17 eV (5%) for 19 sublimations of halides, 0.10 eV (9%) for 13 gaseous dimers and adducts, 0.31 eV (33%) for 9 gas reactions that each exchange two to four F for Cl (half of it from InF₃ alone) and 0.33 eV (35%) for 4 reactions that form gaseous acetylacetonates. In the first two groups its values mostly lie above the enthalpies. On r²SCAN+rVV10's structures the four shares were 4, 8, 50 and 52% in HSE06-D3(BJ); 11, 10, 39 and 46% in rev-vdW-DF2; 43, 42, 41 and 53% in RPBE; 4, 5, 35 and 24% in ωB97M-V.", "Energies are electronic ones, extrapolated to no smearing, with no zero-point, thermal or entropy terms and no spin–orbit coupling. They hold for this slab and coverage, and the slab's size wasn't varied for this case.", "These are differences between minima. No barrier was calculated, nor any decomposition of the ligands, and each gas is the one written molecule, though some would condense or form larger ones."], "values": [{"quantity": "energy to take up the last ligand from its acid", "definition": "[the starting surface] + CH₃SH → [the surface with 1 SCH₃ on its Hf atom and 1 H on its O atoms]", "eV": {"r²SCAN+rVV10": -1.9, "HSE06-D3(BJ)": -2.03, "rev-vdW-DF2": -1.63, "RPBE": -0.73, "ωB97M-V": -1.95}, "agreement": "The 4 methods with dispersion agree on the sign, and span 0.40 eV, or 21% of r²SCAN+rVV10's value. RPBE, without dispersion, has the same sign as r²SCAN+rVV10."}], "states": {"about": "All of these are r²SCAN+rVV10's, unless a key names another method. An atom's number is its place in the cell, and a bonded neighbour is any atom within about 1.3 times the sum of the covalent radii. A slab's gap and edges are those of the whole thin slab at its k-points, surface states and underside included, so they aren't the material's own. The dipole is the whole cell's, and is positive where its positive end is on top. Numbers differ from state to state. Positions are those of the reacting atom, its ligands and their bonded neighbours, or of the atoms around a vacancy, with the vacuum along +z.", "each": [{"state": "the starting surface", "formula": "Hf₃₆O₇₂", "bonded_neighbours_Å": {"Hf99": "O106 1.97, O75 1.99, O96 2.11, O78 2.24, O102 2.26, O105 2.26"}, "bonds_that_tie_it_to_the_surface_Å": {"Hf99": [1.97, 1.99, 2.11, 2.24, 2.26, 2.26]}, "bader_charges_e": {"Hf99": 2.69}, "gap_eV": {"r²SCAN+rVV10": 4.56, "HSE06-D3(BJ)": 5.67}, "band_edges_from_the_vacuum_eV": {"r²SCAN+rVV10": {"highest_filled": -6.86, "lowest_empty": -2.3}, "HSE06-D3(BJ)": {"highest_filled": -7.54, "lowest_empty": -1.87}}, "dipole_e_Å": 0.0, "positions_Å": "O75 -0.26 2.71 12.28; O78 -3.05 3.57 12.62; O96 0.09 5.15 13.83; Hf99 -1.19 3.47 13.87; O102 -2.40 1.60 14.22; O105 -2.34 5.36 14.33; O106 0.33 2.60 14.77"}, {"state": "the surface with 1 SCH₃ on its Hf atom and 1 H on its O atoms", "formula": "Hf₃₆CH₄SO₇₂", "other_starts_relaxed_by_dft_lie_higher_by_eV": [0.13, 0.21, 0.29], "bonded_neighbours_Å": {"Hf99": "O75 2.09, O78 2.12, O96 2.13, O106 2.17, O105 2.19, O102 2.20, S109 2.74", "H114": "O106 0.96"}, "bonds_that_tie_it_to_the_surface_Å": {"Hf99": [2.09, 2.12, 2.13, 2.17, 2.19, 2.2]}, "ligands'_bonds_to_metal_atoms_Å": ["SCH₃: S109–Hf89 2.65, S109–Hf99 2.74"], "rise_from_its_starting_place_Å": 0.04, "bader_charges_e": {"Hf99": 2.7, "S109": -0.62, "sum over the ligands": -0.6}, "gap_eV": {"r²SCAN+rVV10": 4.08, "HSE06-D3(BJ)": 4.99}, "band_edges_from_the_vacuum_eV": {"r²SCAN+rVV10": {"highest_filled": -6.14, "lowest_empty": -2.05}, "HSE06-D3(BJ)": {"highest_filled": -6.63, "lowest_empty": -1.63}}, "dipole_e_Å": 0.19, "positions_Å": "O75 -0.23 2.70 12.35; O78 -3.02 3.58 12.63; Hf89 -4.21 2.02 13.48; O96 0.08 5.11 13.85; Hf99 -1.33 3.52 13.91; O102 -2.15 1.47 13.94; O105 -2.33 5.44 14.28; O106 0.38 2.62 14.89; S109 -3.22 2.87 15.78; C110 -4.07 4.17 16.73; H111 -5.10 4.28 16.40; H112 -3.56 5.12 16.59; H113 -4.04 3.89 17.78; H114 0.21 1.99 15.59"}, {"state": "CH₃SH", "formula": "CH₄S", "bonded_neighbours_Å": {"H1": "S2 1.34"}, "bader_charges_e": {"H1": -0.06, "S2": 0.02}}]}, "run_times": ["r²SCAN+rVV10 relaxation in our DFT code, with the learned potential PET-MAD choosing the steps, 5 runs (108 to 114 atoms): 40 to 213 s each on 16 vCPUs (AMD EPYC, Intel Xeon).", "r²SCAN+rVV10 single point in our DFT code, with a search for lower electronic states, 5 runs (108 to 114 atoms): 88 to 459 s each on 16 vCPUs (AMD EPYC, Intel Xeon).", "search for low forms with the learned potential PET-MAD and D3(BJ), 3 runs (111 to 114 atoms): 1,250 to 3,188 s each on 16 vCPUs (AMD EPYC, Intel Xeon).", "search for low forms with the learned potential PET-MAD and D3(BJ), 2 runs (108 to 111 atoms): 1,807 to 2,414 s each on 32 vCPUs (AMD EPYC).", "rev-vdW-DF2 single point in our DFT code, with a search for lower electronic states, 2 runs (108 to 114 atoms): 42 to 176 s each on 16 vCPUs (AMD EPYC, Intel Xeon).", "RPBE single point in our DFT code, with a search for lower electronic states, 2 runs (108 to 114 atoms): 43 to 67 s each on 16 vCPUs (AMD EPYC).", "HSE06-D3(BJ) single point in our DFT code, with a search for lower electronic states (108 atoms): 19 s on one H200.", "ωB97M-V single point in our DFT code, with a search for lower electronic states (108 atoms): 45 s on one H200.", "HSE06-D3(BJ) single point in our DFT code, with a search for lower electronic states (114 atoms): 677 s on 16 vCPUs (AMD EPYC).", "ωB97M-V single point in our DFT code, with a search for lower electronic states (114 atoms): 4,208 s on 16 vCPUs (Intel Xeon).", "search for a molecule's low forms with the learned potential OrbMol-v2 (6 atoms): 11 s on 8 vCPUs (AMD EPYC).", "r²SCAN+rVV10 relaxation of a molecule in our DFT code, with the learned potential OrbMol-v2 choosing the steps (6 atoms): 18 s on 16 vCPUs (AMD EPYC).", "r²SCAN+rVV10 single point of a molecule in our DFT code, with a search for lower electronic states (6 atoms): 41 s on 8 vCPUs (AMD EPYC).", "rev-vdW-DF2 single point of a molecule in our DFT code, with a search for lower electronic states (6 atoms): 25 s on 8 vCPUs (AMD EPYC).", "RPBE single point of a molecule in our DFT code, with a search for lower electronic states (6 atoms): 13 s on 8 vCPUs (AMD EPYC).", "HSE06-D3(BJ) single point of a molecule in our DFT code, with a search for lower electronic states (6 atoms): 25 s on 8 vCPUs (AMD EPYC).", "ωB97M-V single point of a molecule in our DFT code, with a search for lower electronic states (6 atoms): 85 s on 8 vCPUs (AMD EPYC)."]}